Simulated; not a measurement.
{"formula": "CuZn2AlS4", "space_group": "I-42m", "property": "point defect", "of": {"defect": "Cu vacancy"}, "method": {"name": "HSE06 supercell at one k-point, with the atoms held where r²SCAN left them after a search in PBEsol, and corrected for its size", "program": "VASP 6.6.1, with our DFT code for the band gap and the permittivities, and pydefect 0.10.1 for the correction", "known_error": "This sort of defect wasn't checked systematically, but donors' levels deeper than 0.1 eV were 0.3 eV from measured ones on average, and anion vacancies' 0.5 eV."}, "notes": ["Charges from +1 to −1 were calculated, in a supercell of 48 atoms whose images lie 10.0 Å apart. There, at one mean-value k-point, away from Γ, VASP relaxed seven defect structures with PBEsol, and then, with r²SCAN, the best at each charge that the defect held. A relaxation stops, often at its first step in the second functional, once it is predicted to gain under 4 meV more in the first or 8 meV in the second, and that gain is counted. One that runs out of steps may have up to 50 meV left. The size correction (after Kumagai and Oba) uses a static permittivity of 8.3.", "The remaining notes are on the crystal's structure and ground state.", "r²SCAN puts Cu's and Ag's filled d levels too high, so such a compound's gap is typically 0.6 to 1.1 eV too narrow, and can close."], "caution": "Some of these results are doubtful; see the notes after them.", "structure": {"cell": {"a": 5.343, "c": 10.63}, "sites": [["Cu", "2a", 0, 0, 0], ["Zn", "4d", 0, 0.5, 0.25], ["Al", "2b", 0, 0, 0.5], ["S", "8i", 0.2463, 0.2463, 0.3786]], "relaxed_in": "r²SCAN", "starting_structure": "a calculated one, made by putting other elements into a structure from the Materials Project or the Crystallography Open Database and relaxing it with the learned potential PET-OMat"}, "values": {"host_band_gap_eV": 3.08, "stable_charges": [0, -1], "transition_levels": [{"charges": "0/-1", "above_valence_band_eV": 0.18, "below_conduction_band_eV": 2.9, "kind": "shallow acceptor"}]}, "ground_state": {"method": "r²SCAN", "program": "our DFT code", "energy_above_hull_meV_per_atom": 1, "magnetic_order": "none"}, "notes_on_the_results": {"notes": ["VASP then ran HSE06 on two of the defect's structures and on the perfect cell, with the atoms held. Those are the states that were stable in r²SCAN or might become so, and the hybrid hasn't tested any other charge. The valence-band top is the perfect cell's highest level, moved by r²SCAN's step from its k-point to the true top, and the gap of 3.1 eV is HSE06's by our DFT code.", "As the Fermi level rises through the gap, the defect's charge goes from 0 to −1. (0/−1) is shallow: no deeper state of its hole was found, and a hydrogen-like model with a calculated band mass of 0.93 free-electron masses binds it by roughly 0.18 eV. No positive state was found to be stable in the gap.", "Counting from the valence-band top, the study from r²SCAN's energies, in the same gap, has (0/−1) shallow, about 0.18 eV from the valence-band top by a hydrogen-like model.", "At a charge of −1, its 4 nearest S (at first 2.31 Å away) move about 0.05 Å inwards.", "In HSE06 some of the charge is in a band at a charge of 0, so that state is left out.", "These further numbers aren't settled. A state at a charge of 0 isn't counted, since some of the charge is in a band. If it is counted, then by HSE06's own states, at 0 and −1, (0/−1) lies 0.16 eV above the valence-band top. The energy of so spread a hole depends on the cell. At its one k-point, the perfect crystal's highest filled level lies 0.16 eV below the valence-band top, and the hole gains up to 0.14 eV by exchange with itself.", "A shallow level's depth isn't the hybrid's own, since the model takes its mass and permittivity from the study in r²SCAN. HSE06 often makes so wide a gap too narrow, by a few tenths of an eV or, in the widest, by over 2 eV, so levels may lie further from one edge or both than is given, and one just inside the true gap may be missed."]}, "run_times": {"this_property": ["Our DFT code, r²SCAN single point (8 atoms, 75 k-points): 4 s on 4 vCPUs (AMD EPYC).", "Our DFT code, HSE06 single point (8 atoms, 75 k-points): 24 s on 16 vCPUs (AMD EPYC).", "Our DFT code, r²SCAN single point with band energies (8 atoms, 147 k-points, bands at 4 k-points): 7 s on 4 vCPUs (AMD EPYC).", "Our DFT code, r²SCAN DFPT Γ-point phonons, permittivity and Born charges with their ground state (8 atoms, 5×5×5 k-mesh, further k-points of its own for the field's response): 45 s on 4 vCPUs (AMD EPYC 9R45).", "pydefect, finite-size charge corrections, 7 runs: 2 to 3 s each on 4 vCPUs (AMD EPYC), summing to 18 s.", "Its runs, timed or not, include those on the perfect crystal, and the semilocal search for the defect's structures."]}}